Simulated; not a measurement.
{"material": "amorphous SiO₂/largely crystalline HfO₂ with an oxide layer of 75% Zr and 25% Sn", "family": "dipole layers between amorphous silica and largely crystalline hafnia", "design": {"dopant": "Zr", "codopant": "Sn", "share": 25}, "added_cations_1e14_per_cm2": {"Sn": 1.81, "Zr": 5.44}, "method": "Learned potentials made this structure. NEP89 quenched the two films, and PET-MAD relaxed them, and then, with every mass set to 25 u, melted the middle of the stack at 5000 K, held it at 3200 K for 4.5 ps, cooled it to 1400 K in 9 ps and then to 100 K, and relaxed it. r²SCAN at 500 eV (PAW, Γ point, dipole correction) then relaxed it for up to 12 steps, towards 0.12 eV/Å. Atoms tagged 0 stayed where the potentials put them, and those tagged 2 moved as one body. The undoped stacks' and crystalline oxides' values were calculated beforehand in the DFT code, with the same PAW files. A threshold shift is the vacuum step of a blank, which is the same stack with a layer of HfO₂, less this stack's.", "check_against_measurements": "This method missed its check: for six elements, differences between mean shifts were 0.32 V off, where 0.25 was allowed and predicting no change gives 0.44. That supports a large change's direction, and not its size. The other quantities are unchecked. No measured shift was compared for Sn. No measured shift was compared for Zr.", "limits": "There is no silicon channel, gate metal or fixed charge, and the layer was put at the interface by hand. The potentials have no explicit long-range electrostatics. PET-MAD's energies favour large dipoles more than r²SCAN's do, so it probably exaggerates differences between layers. The slab's free faces can set its gap. The melt's height is fixed by an assumed volume for each oxide, which the added thickness mostly repeats.", "note": "This is one small glass. Its step scatters from glass to glass by 0.6 to 1.2 V, depending on the layer, so only the mean of many is a prediction. A state's shares are as the DFT code divides it among the atoms, and another division would give other shares.", "zero_of_the_shifts": "The blank only adds HfO₂ to HfO₂, which should shift nothing, yet its vacuum step lies 0.26 ± 0.05 V from that of the stack with no layer, for an unknown cause. So the zero of these shifts is unsure by about that much, and those from the blank were mostly more negative than the measured ones. This layer's mean shift is negative from the blank and positive from the stack with no layer, so the calculation doesn't show which way it moves a threshold.", "threshold_shift_of_all_cells_V": {"mean": -0.15, "standard_error": 0.069, "cells": 124, "mean_from_the_stack_with_no_layer": 0.107}, "r2SCAN": {"vacuum_step_hafnia_less_silica_eV": -0.665, "slab_gap_eV": 3.511, "highest_filled_state_shares": {"Si": 0.0, "O": 0.96, "Hf": 0.04, "Zr": 0.0, "Sn": 0.0}, "lowest_empty_state_shares": {"Si": 0.01, "O": 0.52, "Hf": 0.08, "Zr": 0.13, "Sn": 0.25}, "threshold_shift_V": -1.427, "largest_force_left_eV_per_angstrom": 0.093, "dopants": {"Sn": {"effective_coordination_number": 4.91, "oxygen_bond_angstrom": 2.034, "share_of_its_oxygens_on_Si": 0.2, "share_of_its_oxygens_on_Hf": 0.8}, "Zr": {"effective_coordination_number": 4.85, "oxygen_bond_angstrom": 2.051, "share_of_its_oxygens_on_Si": 0.42, "share_of_its_oxygens_on_Hf": 0.62}}, "Si_O_Si_bridges": 41, "oxygens_on_one_Si": 14, "O_O_bonds": 0}, "structure_from_the_learned_potentials": {"cell_angstrom": [10.5, 10.5, 29.0], "elements": "Si O Si Si Si O O O O Si O O Si O O O O O Si O O Si O O Si Si O Si O Si O O O O Si O O Si O Si O O O Si Si O Si Si Si O Si O O O Si O O O O O O O O Si O O O O O Si O O O Hf Hf Hf Hf Hf Hf O Hf O Hf O O O O O Hf Hf O O O O Hf O O O Hf O O O O O Hf O O O O Hf Hf Hf Hf O O O O O O O O Hf O Hf O O O Hf O O O O Hf O O O O Hf O Hf O O Hf O Zr Zr Zr O O O O O O Sn Zr O O Zr O O O O O O Sn O Zr O", "tags": "111101100011101111100011001001100010010001111001001111000110010000110111121221211111212122211222211112121211212212112211112112211122112222221222111111111111111111111111", "positions_angstrom": [[9.307, 8.511, 11.816], [8.823, 7.868, 16.169], [5.485, 8.659, 10.946], [2.201, 7.129, 9.42], [8.864, 7.868, 6.312], [10.322, 1.544, 11.912], [1.331, 5.827, 9.982], [5.533, 2.681, 6.649], [7.373, 4.471, 6.009], [2.384, 2.802, 8.865], [2.174, 0.144, 11.821], [9.462, 4.375, 10.197], [4.552, 4.299, 11.757], [10.433, 10.126, 8.54], [4.585, 9.839, 10.308], [8.816, 1.256, 9.735], [9.194, 7.794, 10.341], [3.21, 1.602, 9.62], [7.926, 7.506, 9.37], [9.747, 3.645, 5.361], [7.304, 3.575, 8.454], [9.928, 2.061, 5.741], [4.693, 7.342, 11.326], [8.635, 9.975, 11.681], [4.35, 5.27, 8.769], [6.373, 3.944, 7.16], [2.297, 8.26, 10.54], [0.784, 9.171, 7.528], [3.167, 4.187, 8.65], [10.204, 7.013, 16.519], [0.696, 4.224, 12.138], [6.188, 0.344, 5.631], [8.029, 0.079, 7.476], [1.421, 7.861, 8.214], [0.531, 4.522, 10.564], [2.064, 2.247, 7.402], [4.922, 0.519, 7.983], [6.24, 2.002, 11.945], [10.311, 8.581, 6.391], [8.949, 4.845, 6.142], [3.718, 6.763, 8.849], [0.359, 8.667, 12.179], [5.948, 8.998, 12.545], [8.446, 4.636, 8.98], [4.627, 0.776, 9.57], [1.906, 10.106, 6.845], [2.13, 1.106, 6.268], [8.95, 1.024, 11.336], [5.07, 1.144, 6.483], [5.334, 5.141, 7.501], [6.019, 10.074, 13.812], [8.917, 0.937, 20.052], [5.707, 1.616, 10.444], [7.579, 5.93, 9.414], [7.746, 10.481, 5.87], [3.649, 1.097, 5.685], [9.071, 6.394, 5.637], [4.905, 4.864, 10.265], [5.876, 3.523, 12.281], [9.815, 1.931, 7.37], [0.899, 1.515, 5.27], [5.69, 1.002, 13.108], [9.45, 4.824, 7.699], [9.256, 0.728, 8.309], [8.181, 7.773, 7.797], [7.981, 8.925, 5.431], [3.357, 3.21, 11.853], [7.828, 1.934, 12.012], [8.751, 1.072, 5.153], [1.886, 9.067, 11.859], [6.715, 8.41, 9.933], [1.188, 3.116, 9.917], [2.154, 9.244, 19.796], [7.075, 9.242, 23.418], [4.653, 6.813, 16.597], [8.825, 6.657, 22.319], [5.323, 1.406, 22.316], [3.531, 5.334, 19.724], [5.323, 6.655, 22.32], [2.579, 0.42, 15.789], [0.678, 1.239, 15.842], [9.597, 3.826, 18.841], [4.469, 0.233, 16.531], [5.255, 6.412, 20.182], [1.822, 0.036, 23.787], [1.557, 2.376, 14.074], [0.078, 5.249, 21.84], [1.761, 6.587, 20.115], [0.074, 9.244, 23.419], [1.823, 6.656, 22.323], [0.071, 10.498, 21.834], [1.881, 1.286, 20.221], [1.778, 4.137, 19.575], [3.572, 10.493, 21.832], [0.074, 3.992, 23.42], [7.075, 2.519, 22.028], [1.822, 2.842, 23.844], [1.114, 7.744, 16.243], [6.926, 7.499, 19.461], [9.95, 2.933, 15.635], [8.739, 6.539, 20.14], [8.825, 8.093, 23.846], [3.674, 0.898, 18.276], [5.323, 0.034, 23.789], [7.011, 0.365, 19.497], [0.075, 7.774, 22.028], [3.462, 7.204, 15.057], [0.488, 10.016, 14.882], [8.822, 0.035, 23.793], [3.923, 10.17, 19.859], [8.825, 1.406, 22.318], [3.574, 9.242, 23.417], [0.268, 0.102, 19.569], [1.824, 8.096, 23.847], [3.46, 8.794, 17.16], [9.094, 0.777, 16.711], [7.076, 10.492, 21.833], [3.573, 7.768, 22.031], [1.729, 4.979, 14.715], [5.613, 9.117, 19.806], [6.102, 6.846, 14.72], [8.083, 6.485, 14.44], [0.073, 2.526, 22.026], [2.357, 2.491, 18.598], [7.981, 9.138, 18.729], [7.075, 7.769, 22.029], [8.821, 5.284, 23.79], [1.798, 7.908, 18.362], [0.676, 1.411, 17.984], [0.189, 9.147, 18.282], [5.324, 2.842, 23.843], [3.57, 5.241, 21.837], [10.425, 5.341, 19.707], [4.253, 3.67, 18.747], [7.071, 5.243, 21.835], [3.573, 2.519, 22.029], [5.322, 5.283, 23.793], [3.572, 3.99, 23.42], [8.825, 2.843, 23.846], [1.821, 1.408, 22.315], [8.616, 4.856, 13.558], [5.324, 8.093, 23.843], [7.074, 3.99, 23.418], [1.824, 5.285, 23.799], [8.76, 2.784, 17.405], [3.097, 3.732, 15.081], [2.233, 9.026, 15.108], [2.177, 2.972, 16.635], [2.762, 8.519, 13.119], [4.2, 5.321, 12.976], [6.254, 10.358, 17.388], [0.077, 6.469, 18.008], [4.829, 2.142, 15.968], [5.662, 3.38, 17.3], [4.561, 7.244, 13.365], [4.744, 9.647, 14.755], [7.0, 2.139, 18.357], [10.433, 4.228, 14.146], [8.588, 7.648, 12.97], [7.402, 4.06, 16.653], [7.334, 9.919, 14.716], [5.306, 1.168, 20.273], [9.832, 5.833, 15.479], [6.334, 7.048, 17.663], [7.994, 9.654, 16.641], [3.293, 6.38, 18.039], [1.72, 2.052, 12.063], [4.556, 4.804, 16.192]]}, "structure_after_r2SCAN": {"cell_angstrom": [10.5, 10.5, 29.0], "elements": "Si O Si Si Si O O O O Si O O Si O O O O O Si O O Si O O Si Si O Si O Si O O O O Si O O Si O Si O O O Si Si O Si Si Si O Si O O O Si O O O O O O O O Si O O O O O Si O O O Hf Hf Hf Hf Hf Hf O Hf O Hf O O O O O Hf Hf O O O O Hf O O O Hf O O O O O Hf O O O O Hf Hf Hf Hf O O O O O O O O Hf O Hf O O O Hf O O O O Hf O O O O Hf O Hf O O Hf O Zr Zr Zr O O O O O O Sn Zr O O Zr O O O O O O Sn O Zr O", "tags": "111101100011101111100011001001100010010001111001001111000110010000110111121221211111212122211222211112121211212212112211112112211122112222221222111111111111111111111111", "positions_angstrom": [[9.345, 8.597, 11.8], [8.984, 8.112, 16.066], [5.519, 8.704, 10.909], [2.217, 7.154, 9.414], [8.864, 7.868, 6.312], [10.392, 1.556, 11.867], [1.333, 5.859, 9.96], [5.533, 2.681, 6.649], [7.373, 4.471, 6.009], [2.384, 2.802, 8.865], [2.248, 0.238, 11.758], [9.465, 4.385, 10.187], [4.61, 4.354, 11.737], [10.433, 10.126, 8.54], [4.619, 9.901, 10.318], [8.832, 1.294, 9.718], [9.198, 7.837, 10.347], [3.236, 1.632, 9.617], [7.944, 7.522, 9.37], [9.747, 3.645, 5.361], [7.304, 3.575, 8.454], [9.928, 2.061, 5.741], [4.728, 7.384, 11.275], [8.632, 10.044, 11.661], [4.35, 5.27, 8.769], [6.373, 3.944, 7.16], [2.33, 8.315, 10.5], [0.784, 9.171, 7.528], [3.167, 4.187, 8.65], [10.378, 7.287, 16.4], [0.733, 4.278, 12.084], [6.188, 0.344, 5.631], [8.029, 0.079, 7.476], [1.421, 7.861, 8.214], [0.535, 4.552, 10.522], [2.064, 2.247, 7.402], [4.922, 0.519, 7.983], [6.314, 2.078, 11.866], [10.311, 8.581, 6.391], [8.949, 4.845, 6.142], [3.718, 6.763, 8.849], [0.402, 8.797, 12.107], [6.006, 9.045, 12.492], [8.442, 4.645, 8.978], [4.656, 0.821, 9.561], [1.906, 10.106, 6.845], [2.13, 1.106, 6.268], [8.995, 1.08, 11.317], [5.07, 1.144, 6.483], [5.334, 5.141, 7.501], [6.11, 10.157, 13.724], [9.091, 1.286, 19.86], [5.762, 1.693, 10.369], [7.591, 5.946, 9.424], [7.746, 10.481, 5.87], [3.649, 1.097, 5.685], [9.071, 6.394, 5.637], [4.948, 4.91, 10.248], [5.94, 3.586, 12.233], [9.815, 1.931, 7.37], [0.899, 1.515, 5.27], [5.754, 1.059, 12.992], [9.45, 4.824, 7.699], [9.256, 0.728, 8.309], [8.181, 7.773, 7.797], [7.981, 8.925, 5.431], [3.404, 3.293, 11.804], [7.899, 2.04, 11.962], [8.751, 1.072, 5.153], [1.937, 9.166, 11.8], [6.729, 8.448, 9.884], [1.181, 3.136, 9.89], [2.326, 9.578, 19.646], [7.257, 9.597, 23.255], [4.811, 7.16, 16.517], [9.007, 7.013, 22.156], [5.504, 1.761, 22.153], [3.709, 5.638, 19.578], [5.505, 7.01, 22.157], [2.726, 0.675, 15.708], [0.824, 1.465, 15.719], [9.742, 4.159, 18.712], [4.634, 0.577, 16.388], [5.431, 6.74, 20.016], [2.004, 0.392, 23.624], [1.651, 2.588, 14.012], [0.26, 5.604, 21.676], [1.944, 6.917, 19.976], [0.256, 9.6, 23.256], [2.005, 7.011, 22.16], [0.252, 10.853, 21.671], [2.063, 1.617, 20.058], [1.951, 4.462, 19.414], [3.754, 10.848, 21.669], [0.256, 4.347, 23.257], [7.257, 2.874, 21.865], [2.003, 3.198, 23.681], [1.277, 8.017, 16.11], [7.106, 7.799, 19.331], [10.099, 3.18, 15.566], [8.927, 6.876, 19.991], [9.007, 8.448, 23.683], [3.846, 1.213, 18.118], [5.505, 0.39, 23.626], [7.179, 0.685, 19.352], [0.257, 8.13, 21.865], [3.564, 7.4, 14.986], [0.673, 10.259, 14.726], [9.004, 0.39, 23.63], [4.104, 10.493, 19.716], [9.007, 1.762, 22.155], [3.756, 9.597, 23.254], [0.452, 0.432, 19.417], [2.005, 8.451, 23.684], [3.642, 9.068, 17.037], [9.23, 1.027, 16.557], [7.258, 10.847, 21.67], [3.755, 8.123, 21.868], [1.87, 5.241, 14.522], [5.79, 9.432, 19.667], [6.186, 7.05, 14.639], [8.169, 6.616, 14.476], [0.255, 2.881, 21.862], [2.53, 2.821, 18.435], [8.164, 9.449, 18.608], [7.256, 8.124, 21.866], [9.002, 5.639, 23.627], [1.965, 8.223, 18.24], [0.815, 1.759, 17.848], [0.377, 9.494, 18.108], [5.506, 3.198, 23.68], [3.752, 5.596, 21.674], [10.609, 5.653, 19.57], [4.439, 3.985, 18.599], [7.253, 5.598, 21.672], [3.755, 2.874, 21.866], [5.504, 5.639, 23.63], [3.754, 4.346, 23.257], [9.007, 3.198, 23.683], [2.003, 1.763, 22.152], [8.711, 5.026, 13.547], [5.506, 8.449, 23.68], [7.256, 4.345, 23.255], [2.005, 5.64, 23.636], [8.936, 3.054, 17.315], [3.278, 4.055, 14.937], [2.421, 9.276, 15.0], [2.364, 3.296, 16.492], [2.847, 8.631, 13.033], [4.298, 5.36, 12.988], [6.405, 10.636, 17.247], [0.258, 6.789, 17.896], [5.012, 2.457, 15.795], [5.838, 3.713, 17.129], [4.628, 7.33, 13.31], [4.824, 9.825, 14.683], [7.139, 2.449, 18.184], [10.564, 4.452, 14.094], [8.662, 7.757, 12.983], [7.601, 4.383, 16.511], [7.426, 10.044, 14.624], [5.477, 1.496, 20.105], [10.008, 6.064, 15.414], [6.545, 7.371, 17.512], [8.15, 9.893, 16.538], [3.449, 6.682, 17.913], [1.764, 2.135, 12.051], [4.712, 5.12, 16.072]]}, "run_times": ["melt and quench of 2 cells with the learned potential PET-MAD, 64 runs (168 atoms): 4,384 to 7,392 s each on 4 vCPUs (AMD EPYC).", "r²SCAN relaxation, 128 runs (168 atoms): 112 to 1,447 s each on 16 vCPUs (AMD EPYC, Intel Xeon).", "HSE06 single point, 4 runs (168 atoms): 461 to 690 s each on 16 vCPUs (AMD EPYC, Intel Xeon)."]}